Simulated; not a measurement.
{"formula": "Bi2Fe4O9", "space_group": "Pbam", "property": "an insulator's band gap by Slater's half-occupation idea, a semilocal stand-in for GW", "method": {"name": "the DFT-1/2 method, starting from the crystal as relaxed in r²SCAN+U (U = 2.5 eV on Fe)", "program": "VASP 6.6.1; Quantum ESPRESSO 7.5 for the free atoms' tabulated potentials", "run_in": "PBEsol-1/2", "in_general": "Ferreira, Marques and Teles's method (2008) adds to PBEsol the change in an atom's potential on losing half an electron, cut off to give the widest gap. It is self-consistent, without spin–orbit coupling. Against Tran and Blaha's measured gaps (2017), ours average 0.3 eV too wide for 32 semiconductors (at worst 1.0), and too narrow for five wide-gap oxides (0.5), seven wide-gap halides (1.0), and copper(I) oxide and halides (0.9). Quantum ESPRESSO's atomic code gives that change in the potential, and VASP the levels. Our own scripts trim the change, add it to the PAW data, choose the shells and radii, and find the band edges.", "caveats": ["The method is poor for magnets. In our tests the gaps of Fe₂O₃, MnO and NiO lay 0.6, 1.6 and 3.3 eV under the measured ones, Cr₂O₃'s wasn't widened, and CoO's and EuO's stayed closed. Both spins have the same correction here, but Doumont, Tran and Blaha (2019) did little better on the first five with one that depends on the spin. It can also err the other way: ferromagnetic GdN got a least direct gap of 1.9 eV, for a measured optical gap of 0.9 (Trodahl et al., 2007).", "Its base functional and its rule for d shells were kept here partly because the alternatives overshot measured gaps further, and this crystal may have been among those compared."]}, "notes": ["The method is poor for magnets. In our tests the gaps of Fe₂O₃, MnO and NiO lay 0.6, 1.6 and 3.3 eV under the measured ones, Cr₂O₃'s wasn't widened, and CoO's and EuO's stayed closed. Both spins have the same correction here, but Doumont, Tran and Blaha (2019) did little better on the first five with one that depends on the spin. It can also err the other way: ferromagnetic GdN got a least direct gap of 1.9 eV, for a measured optical gap of 0.9 (Trodahl et al., 2007)."], "caution": "Some of these results are doubtful; see the notes after them.", "structure": {"cell": {"a": 8.036, "b": 8.462, "c": 6.036}, "sites": [["Bi", "4g", 0.1796, 0.3245, 0], ["Fe", "4e", 0, 0, 0.2592], ["Fe", "4h", 0.1474, 0.6638, 0.5], ["O", "2d", 0, 0.5, 0.5], ["O", "4g", 0.1503, 0.0692, 0], ["O", "4h", 0.134, 0.0931, 0.5], ["O", "8i", 0.1304, 0.7938, 0.2415]], "relaxed_in": "r²SCAN+U (U = 2.5 eV on Fe)", "starting_structure": "a measured one from the Crystallography Open Database"}, "values": {"band_gap_in_PBEsol-1/2_in_eV": 1.63, "excess_of_the_least_direct_gap_over_the_band_gap_in_PBEsol-1/2_in_eV": 0.01}, "notes_on_the_results": {"notes": ["Band gap in PBEsol-1/2, by VASP, on the structure and in the magnetic order that r²SCAN+U gave: 1.63 eV, indirect. The least direct gap is 1.64 eV. That is in the zone of the magnetic cell, which is twice as large as the crystal's primitive cell and folds its bands.", "In plain PBEsol, the valence top's projection on the atoms' orbitals is 53% Fe d and 44% O p. Half an electron was taken from O 2p.", "The radii were scanned on a coarser k-mesh, where plain PBEsol gives a gap of 0.55 eV. With O 2p's potential cut off at 1.29, 1.50 and 1.76 Å, the gap is 1.53, 1.63 and 1.50 eV, against 0.55 without it, so 1.49 Å was taken, at the peak of a curve through those. With Fe 3d's potential cut off at 0.48, 0.56 and 0.66 Å, the gap is 1.59, 1.55 and 1.47 eV, against 1.62 without it, so it was left out.", "With the correction, the projection is 60% Fe d and 38% O p at the valence top, and 93% Fe d at the conduction bottom. Both edges have much Fe d in them. The correction lowers all of a shell's orbitals alike, so the method is unreliable for such a gap.", "Band gap in r²SCAN+U itself, by our DFT code in the ground state: 2.60 eV, indirect.", "Moments within atomic spheres in PBEsol-1/2: Fe 3.58 to 3.92 μB (r²SCAN+U has 3.68 to 3.95), O 0.00 to 0.15 μB (r²SCAN+U has 0.00 to 0.18)."], "on_the_method": {"caveats": ["With the correction, the projection is 60% Fe d and 38% O p at the valence top, and 93% Fe d at the conduction bottom. Both edges have much Fe d in them. The correction lowers all of a shell's orbitals alike, so the method is unreliable for such a gap."]}}, "run_times": {"this_calculation": ["VASP, PBEsol-1/2 ground state and band-edge search, with the coarser runs that choose the correction (60 atoms, 16 k-points, spin-polarised): 5.0 h on 60 vCPUs (AMD EPYC)."]}}